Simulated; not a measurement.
{"material": "amorphous Sn₅₀Zn₃₄Al₁₆ oxide", "family": "amorphous oxide semiconductors", "design": {"base": "Sn", "second": "Al", "second_percent": 16, "third": "Zn", "third_percent": 34, "fourth": null, "fourth_percent": 0}, "nominal_atomic_percent": {"Al": 6.2, "O": 61.24, "Sn": 19.38, "Zn": 13.18}, "method": "One cell of this glass, which learned potentials quenched from the melt and DFT then relaxed. One cell's values scatter about the glass's. Springs kept the hot anions from pairing. So fast a quench leaves more disorder than a real glass has, and the composition may really crystallise or unmix. VASP then calculated the cells in r²SCAN+rVV10 at one k-point, without spin. A learned potential proposes how the ions follow a strain or a field, and directions in which it slides are pinned. That can leave one cell's modulus a fifth too high. The moduli are Voigt's averages, an upper bound. Neighbours are counted within 1.32 times the cation's usual distance to its three nearest anions, and their means are over the cations. The mean bond length averages each kind of bond's median. The formation energy is from the elements' crystals and molecules, with no correction. The electrons' responses are plain r²SCAN's. The spectrum is of independent electrons on a finer mesh, with the empty bands raised by HSE06's shift. Tauc's line is fitted where α is 30,000 to 200,000 per cm, and no gap is given where it ends well below the cells' lowest transitions. The index is at 633 nm, from ε∞ in a finite field, with that spectrum's dispersion.", "check_against_measurements": {"summary": "Against measurements on dense films and bulk glasses of oxides and oxynitrides, this method's mean error, and its root-mean-square error in a change, were: density 1% low and 5% (45 cases); Young's modulus 18% low and 21% (29 cases); index 1% high and 3% (34 cases); dielectric constant κ 3% low and 37% (76 cases); Tauc gap 13% low and 23% (31 cases, and 1 with no value). Over amorphous materials of all sorts, they were 1% high and 2% for 50 bond lengths, and 1% high and 13% for 53 coordination numbers. No formation energy or thermal conductivity was compared.", "properties": {"density": {"bar": "met", "least_change_taken_as_resolved": "12%"}, "Young's modulus": {"bar": "missed, with an error in a change of 21% (23% among films), against a bar of 11% and 64% for predicting no change", "least_change_taken_as_resolved": "26%"}, "refractive index": {"bar": "missed, with an error in a change of 4.1% among films, against a bar of 3.5% and 19% for predicting no change", "least_change_taken_as_resolved": "7%"}, "dielectric constant κ": {"bar": "missed, with an error in a change of 37% (45% among films), against a bar of 15% and 90% for predicting no change", "least_change_taken_as_resolved": "57%"}, "mean bond length": {"bar": "missed, with an error in a change of 2.7% among films, against a bar of 2% and 22% for predicting no change", "least_change_taken_as_resolved": "4%"}, "mean coordination number": {"bar": "missed, with an error in a change of 13% (15% among films), against a bar of 10% and 69% for predicting no change", "least_change_taken_as_resolved": "17%"}}}, "atoms_in_the_cell": {"Al": 6, "O": 60, "Sn": 19, "Zn": 13}, "density_g_per_cm3": 6.14, "youngs_modulus_gpa": 127.679, "mean_coordination": 5.289, "mean_bond_length_angstrom": 2.022, "formation_energy_ev_per_atom": -1.94, "bulk_modulus_gpa": 123.535, "shear_modulus_gpa": 48.081, "failures": [], "structure_from_the_learned_potential": {"cubic_cell_side_angstrom": 10.482, "positions_angstrom": {"Al": [[8.281, 8.771, 0.539], [3.067, 5.391, 6.215], [6.502, 6.453, 1.767], [6.21, 8.113, 6.024], [8.162, 2.476, 7.321], [6.053, 0.099, 7.399]], "O": [[6.02, 3.55, 5.189], [3.747, 3.46, 3.431], [0.96, 8.508, 8.884], [3.296, 3.626, 6.087], [5.044, 8.9, 4.832], [5.157, 7.761, 7.387], [5.254, 1.02, 2.947], [0.837, 3.477, 3.295], [7.03, 5.229, 3.086], [9.432, 1.643, 8.17], [7.677, 7.032, 8.538], [2.071, 6.335, 10.396], [6.377, 9.856, 9.059], [10.369, 3.912, 0.224], [3.891, 8.381, 9.899], [2.026, 6.792, 2.658], [5.988, 4.542, 7.825], [6.621, 1.747, 7.893], [10.447, 10.133, 6.498], [9.746, 5.949, 2.464], [6.702, 7.885, 0.576], [0.489, 2.838, 5.794], [7.064, 7.745, 3.006], [7.242, 5.228, 0.504], [10.124, 1.198, 0.91], [4.122, 8.823, 2.276], [4.26, 10.42, 7.732], [2.367, 1.352, 2.71], [9.901, 7.289, 6.701], [9.441, 4.891, 4.944], [1.569, 0.796, 8.986], [4.352, 2.856, 8.823], [2.482, 3.227, 0.511], [5.238, 1.075, 5.821], [4.47, 0.908, 0.328], [0.125, 5.75, 8.625], [2.284, 9.141, 4.407], [7.147, 9.555, 6.466], [5.374, 3.486, 1.127], [1.488, 9.037, 1.165], [9.494, 7.266, 0.288], [4.792, 6.235, 2.243], [8.652, 4.15, 7.437], [7.464, 10.422, 3.898], [2.514, 8.333, 6.705], [2.364, 1.079, 5.875], [4.888, 6.102, 9.999], [8.155, 1.891, 5.668], [10.133, 7.824, 4.1], [2.878, 5.676, 7.948], [9.276, 9.124, 1.963], [1.149, 3.433, 8.039], [10.09, 0.833, 4.007], [8.002, 2.404, 2.947], [1.441, 5.649, 5.57], [9.082, 9.452, 9.595], [4.168, 6.132, 5.098], [7.203, 6.743, 5.602], [7.449, 2.607, 10.299], [7.263, 10.353, 1.233]], "Sn": [[0.243, 7.715, 2.021], [1.573, 4.525, 9.629], [3.492, 7.152, 1.073], [5.03, 2.968, 6.904], [10.477, 4.793, 6.786], [2.624, 7.531, 8.591], [6.383, 0.948, 10.239], [5.674, 4.284, 9.787], [8.43, 6.413, 4.067], [0.767, 1.433, 7.288], [5.87, 7.789, 9.218], [5.948, 9.48, 2.899], [3.581, 9.958, 5.904], [6.544, 1.792, 4.362], [8.961, 0.558, 2.456], [0.71, 8.447, 5.698], [3.915, 2.313, 1.764], [9.632, 7.65, 8.681], [2.228, 2.611, 4.519]], "Zn": [[7.25, 3.686, 1.778], [9.567, 2.84, 4.361], [3.527, 7.509, 3.962], [9.191, 5.376, 0.522], [0.5, 10.054, 10.128], [9.427, 2.358, 9.945], [0.836, 5.365, 3.679], [8.764, 10.437, 5.549], [0.896, 2.607, 1.552], [3.415, 1.104, 9.156], [7.428, 5.637, 7.166], [2.422, 9.947, 2.575], [5.126, 4.89, 3.927]]}}, "structure_relaxed_by_dft": {"cubic_cell_side_angstrom": 10.456, "positions_angstrom": {"Al": [[8.25, 8.758, 0.534], [3.065, 5.392, 6.205], [6.486, 6.437, 1.765], [6.178, 8.077, 5.999], [8.141, 2.454, 7.316], [6.035, 0.088, 7.382]], "O": [[6.011, 3.546, 5.183], [3.742, 3.456, 3.427], [0.951, 8.487, 8.864], [3.279, 3.627, 6.066], [5.032, 8.882, 4.809], [5.125, 7.735, 7.363], [5.246, 1.026, 2.945], [0.834, 3.483, 3.284], [7.018, 5.212, 3.075], [9.412, 1.613, 8.154], [7.648, 7.008, 8.52], [2.054, 6.318, 10.387], [6.35, 9.822, 9.037], [10.355, 3.905, 0.222], [3.875, 8.378, 9.88], [2.019, 6.776, 2.657], [5.968, 4.529, 7.8], [6.603, 1.729, 7.897], [10.428, 10.1, 6.475], [9.719, 5.926, 2.453], [6.672, 7.874, 0.583], [0.487, 2.837, 5.777], [7.055, 7.728, 2.998], [7.216, 5.227, 0.49], [10.113, 1.187, 0.901], [4.115, 8.82, 2.259], [4.243, 10.379, 7.713], [2.361, 1.349, 2.709], [9.849, 7.271, 6.676], [9.407, 4.874, 4.943], [1.566, 0.784, 8.965], [4.327, 2.85, 8.807], [2.491, 3.223, 0.515], [5.227, 1.072, 5.815], [4.466, 0.9, 0.339], [0.134, 5.743, 8.595], [2.273, 9.113, 4.392], [7.121, 9.514, 6.451], [5.368, 3.48, 1.126], [1.495, 9.004, 1.156], [9.465, 7.252, 0.285], [4.773, 6.225, 2.235], [8.632, 4.125, 7.437], [7.456, 10.394, 3.891], [2.506, 8.303, 6.692], [2.367, 1.075, 5.86], [4.854, 6.093, 9.966], [8.134, 1.875, 5.663], [10.099, 7.81, 4.084], [2.876, 5.652, 7.941], [9.255, 9.106, 1.954], [1.15, 3.413, 8.021], [10.094, 0.842, 3.993], [7.993, 2.399, 2.939], [1.437, 5.671, 5.565], [9.043, 9.436, 9.56], [4.176, 6.126, 5.096], [7.177, 6.717, 5.582], [7.447, 2.607, 10.28], [7.247, 10.338, 1.227]], "Sn": [[0.236, 7.694, 2.007], [1.588, 4.509, 9.6], [3.471, 7.157, 1.075], [5.002, 2.96, 6.886], [10.45, 4.778, 6.77], [2.615, 7.513, 8.575], [6.372, 0.955, 10.199], [5.654, 4.282, 9.761], [8.414, 6.396, 4.057], [0.768, 1.423, 7.266], [5.849, 7.771, 9.193], [5.944, 9.461, 2.877], [3.568, 9.921, 5.886], [6.534, 1.79, 4.356], [8.954, 0.559, 2.453], [0.708, 8.407, 5.684], [3.909, 2.308, 1.764], [9.6, 7.633, 8.657], [2.214, 2.602, 4.502]], "Zn": [[7.246, 3.673, 1.76], [9.537, 2.853, 4.34], [3.527, 7.49, 3.949], [9.168, 5.358, 0.514], [0.488, 10.042, 10.104], [9.417, 2.358, 9.915], [0.858, 5.365, 3.663], [8.744, 10.396, 5.533], [0.893, 2.604, 1.55], [3.406, 1.076, 9.147], [7.416, 5.615, 7.143], [2.408, 9.925, 2.571], [5.12, 4.883, 3.913]]}}, "run_times": ["melt and quench on the learned potential PET-MAD-S 1.6, 6 runs (98 atoms): 2,135 to 5,301 s each on 16 vCPUs (AMD EPYC, Intel Xeon).", "r²SCAN+rVV10 relaxation in VASP, 6 runs (98 atoms): 554 to 1,977 s each on 16 vCPUs (AMD EPYC, Intel Xeon).", "r²SCAN response to a field in VASP, 4 runs (98 atoms): 1,240 to 3,552 s each on 16 vCPUs (AMD EPYC, Intel Xeon).", "r²SCAN+rVV10 force constants in VASP, 4 runs (98 atoms): 1,536 to 7,276 s each on 16 vCPUs (AMD EPYC, Intel Xeon).", "r²SCAN+rVV10 elastic constants in VASP, 6 runs (98 atoms): 2,338 to 6,900 s each on 16 vCPUs (AMD EPYC, Intel Xeon).", "HSE06 levels in VASP, 4 runs (98 atoms): 231 to 314 s each on 16 vCPUs (AMD EPYC, Intel Xeon).", "r²SCAN optical spectrum in VASP, 4 runs (98 atoms): 1,222 to 2,121 s each on 16 vCPUs (AMD EPYC)."]}